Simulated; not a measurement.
{"series": "Loss of a proton from Ru(III) with n × ethylenediamine, at a net charge of +3", "what_changes": "the number of ligands, n", "about": "These values are gathered from the members' own records, and the series may have further members that aren't given here. A pair of members is compared in the methods that have both. The methods disagree on it if two put it in opposite orders, each by more than any stated margin, and it's otherwise too close to tell if one is within that margin. Signs are counted likewise. A percentage is null where the mean size is within the margin. Agreement between methods doesn't show that they're right.", "quantities": [{"quantity": "pKa, with 12 outer waters", "methods_and_checks": ["Single points in def2-TZVPD and SMD water, with any CCSD(T) in a local approximation (DLPNO) and near its basis limit, on B3LYP-D4's structures and vibrations of the lowest forms that a learned potential proposed, at 25 °C. Any CCSD(T) has ωB97M-V's outer waters. All methods share their arrangements, which scatter by about 6 kJ/mol a solute, so small differences between members may be chance. Against 183 pKa values of complexes and oxoacids that were measured, or follow from measured constants, ωB97M-V's values with 12 outer waters were 1.6 powers of ten off on average (26% of their mean size), with a mean error of −0.3. The other methods' average misses were: PBE0-D3(BJ) 2.2, r²SCAN-D4 2.6, CCSD(T) 2.1 (on 81). Between like-charged cases that differ only in the ion or the ligand, the 1548 changes were off by 55% of their measured mean size, and 90% of the 1221 of a power of ten or more had the right sign. Within one oxidation state, the 563 changes were off by 80% of their measured mean size, and 85% of the 362 of a power of ten or more had the right sign. The check of ωB97M-V, whose marks were 2 powers of ten, 50% and 85%, was missed. "], "members": [{"member": "n = 1", "note": "[Ru(C₂H₈N₂)(H₂O)₄]³⁺ ⇌ [Ru(C₂H₈N₂)(OH)(H₂O)₃]²⁺ + H⁺.", "ωB97M-V": 0.8, "PBE0-D3(BJ)": -0.5, "r²SCAN-D4": -0.7}, {"member": "n = 2", "note": "[Ru(C₂H₈N₂)₂(H₂O)₂]³⁺ ⇌ [Ru(C₂H₈N₂)₂(OH)(H₂O)]²⁺ + H⁺.", "ωB97M-V": 1.2, "PBE0-D3(BJ)": 0.5, "r²SCAN-D4": -0.6}], "agreement": {"margin": 0.5, "all methods": {"on_each_member's_sign": {"agree": 0, "disagree": 2}, "on_each_pair's_order": {"agree": 0, "disagree": 0, "too_close_to_tell": 1}}, "PBE0-D3(BJ) against ωB97M-V": {"on_each_member's_sign": {"agree": 0, "disagree": 0, "too_close_to_tell": 2}, "on_each_pair's_order": {"agree": 0, "disagree": 0, "too_close_to_tell": 1}, "mean_difference": -1.0, "mean_absolute_difference_as_percent_of_the_mean_size": 100.0, "mean_absolute_difference_in_changes_between_members_as_percent_of_their_mean_size": null}, "r²SCAN-D4 against ωB97M-V": {"on_each_member's_sign": {"agree": 0, "disagree": 2}, "on_each_pair's_order": {"agree": 0, "disagree": 0, "too_close_to_tell": 1}, "mean_difference": -1.65, "mean_absolute_difference_as_percent_of_the_mean_size": 165.0, "mean_absolute_difference_in_changes_between_members_as_percent_of_their_mean_size": null}}}, {"quantity": "pKa, with no outer waters", "methods_and_checks": ["Single points in def2-TZVPD and SMD water, with any CCSD(T) in a local approximation (DLPNO) and near its basis limit, on B3LYP-D4's structures and vibrations of the lowest forms that a learned potential proposed, at 25 °C. Each species' form was chosen by ωB97M-V, allowing for outer waters, and so needn't be its lowest without them, or in another method. Against 184 pKa values of complexes and oxoacids that were measured, or follow from measured constants, ωB97M-V's values with no outer waters were 3.7 powers of ten off on average (61% of their mean size), with a mean error of −1.6. The other methods' average misses were: PBE0-D3(BJ) 3.7, r²SCAN-D4 3.6, LC-ωPBE-D3(BJ) 3.8, CCSD(T) 4.3 (on 98). Between like-charged cases that differ only in the ion or the ligand, the 1583 changes were off by 91% of their measured mean size, and 87% of the 1256 of a power of ten or more had the right sign. Within one oxidation state, the 564 changes were off by 118% of their measured mean size, and 85% of the 363 of a power of ten or more had the right sign. The check of ωB97M-V, whose marks were 2 powers of ten, 50% and 85%, was missed. "], "members": [{"member": "n = 1", "note": "[Ru(C₂H₈N₂)(H₂O)₄]³⁺ ⇌ [Ru(C₂H₈N₂)(OH)(H₂O)₃]²⁺ + H⁺.", "ωB97M-V": -5.0, "PBE0-D3(BJ)": -2.8, "r²SCAN-D4": -4.9, "LC-ωPBE-D3(BJ)": -1.6}, {"member": "n = 2", "note": "[Ru(C₂H₈N₂)₂(H₂O)₂]³⁺ ⇌ [Ru(C₂H₈N₂)₂(OH)(H₂O)]²⁺ + H⁺.", "ωB97M-V": -2.4, "PBE0-D3(BJ)": 0.0, "r²SCAN-D4": -2.2, "LC-ωPBE-D3(BJ)": 1.0}], "agreement": {"margin": 0.5, "all methods": {"on_each_member's_sign": {"agree": 1, "disagree": 1}, "on_each_pair's_order": {"agree": 1, "disagree": 0}}, "PBE0-D3(BJ) against ωB97M-V": {"on_each_member's_sign": {"agree": 1, "disagree": 0, "too_close_to_tell": 1}, "on_each_pair's_order": {"agree": 1, "disagree": 0}, "mean_difference": 2.3, "mean_absolute_difference_as_percent_of_the_mean_size": 62.2, "mean_absolute_difference_in_changes_between_members_as_percent_of_their_mean_size": 7.7}, "r²SCAN-D4 against ωB97M-V": {"on_each_member's_sign": {"agree": 2, "disagree": 0}, "on_each_pair's_order": {"agree": 1, "disagree": 0}, "mean_difference": 0.15, "mean_absolute_difference_as_percent_of_the_mean_size": 4.1, "mean_absolute_difference_in_changes_between_members_as_percent_of_their_mean_size": 3.8}, "LC-ωPBE-D3(BJ) against ωB97M-V": {"on_each_member's_sign": {"agree": 1, "disagree": 1}, "on_each_pair's_order": {"agree": 1, "disagree": 0}, "mean_difference": 3.4, "mean_absolute_difference_as_percent_of_the_mean_size": 91.9, "mean_absolute_difference_in_changes_between_members_as_percent_of_their_mean_size": 0.0}}}]}